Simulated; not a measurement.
{"formula": "Ca3Ni2Si4O14", "space_group": "C2/c", "property": "orbital make-up of the electronic states", "method": {"name": "r²SCAN+U (U = 2.4 eV on Ni), with Löwdin's projections of the states", "program": "our DFT code", "known_error": "In our tests on eleven compounds of Cr to Ni, VASP's U, which acts on other orbitals than our DFT code's, gave the d states 1 to 9 points more of the valence edge, in one made the lowest empty state another band's, and moved the d states' centre up by up to 0.4 eV and the anion's p down by up to 0.6 in the five where those were compared, while another choice of orbitals often changes a share by 10 to 60% of itself."}, "notes": ["Our DFT code projects the states on free atoms' orbitals, made orthogonal by Löwdin's method, and our own script averages over energy, so counts and shares are approximate.", "A shell's centre is the mean energy of the middle 80% of its filled states, over all its element's atoms, and its marks are the means around their 10% and 90% points. Its count includes its share of the bonds, so a formally empty shell has one too.", "What a shell has below the lowest energy that is counted, as in the 2s bands of N, O and F, is left out, so its count can be short.", "Energies are from the valence-band top, and states are counted down to −12 eV. A shell may have gaps between its marks, so its centre is a mean and needn't be a level. Weight in a distant band can pull a mark far out, and the centre too.", "The U lowers the filled states of the shell that it acts on and raises the empty ones, so these figures depend on its size.", "The shares of the highest filled and the lowest empty state are means over any states that are degenerate with them. Those within 0.3 eV can differ, since a flatter band nearby can outweigh that state.", "The rest of the states lies in shells that aren't named, such as most elements' outer s, or in no orbital, as between the atoms. Most metals' empty p shells aren't projected on, so their neighbours' counts and shares take in part of that weight.", "The empty d shell of Ca is projected on for the shares, and not for the counts.", "The d shell of Ca is wide enough to take in part of the neighbours' states, so its weight in the filled states can be too high.", "The remaining notes are on the crystal's structure and ground state.", "In our tests on oxides, the gap in r²SCAN with a U missed measured ones by 0.5 eV on average, and was about as often too wide as too narrow.", "r²SCAN+U can choose the wrong magnetic order, or give one to a crystal that really has none."], "caution": "The crystal's structure or ground state is in some doubt; see the notes after the results.", "values": {"filled_shells": {"Ni 3d": {"electrons_per_atom": 8.0, "centre_eV": -3.27, "lower_mark_eV": -5.5, "upper_mark_eV": -1.1}, "Si 3p": {"electrons_per_atom": 0.9, "centre_eV": -5.29, "lower_mark_eV": -7.7, "upper_mark_eV": -2.6}, "O 2p": {"electrons_per_atom": 5.2, "centre_eV": -3.43, "lower_mark_eV": -6.5, "upper_mark_eV": -1.2}}, "shares_within_0.3_eV_of_the_valence_band_top_percent": {"O 2p": 80, "Ni 3d": 17, "Ca 3d": 2, "the rest": 1}, "shares_within_0.3_eV_of_the_conduction_band_bottom_percent": {"O 2p": 50, "Ni 3d": 41, "Ca 3d": 2, "Si 3p": 1, "the rest": 6}, "shares_of_the_highest_filled_state_percent": {"O 2p": 80, "Ni 3d": 17, "Ca 3d": 1, "the rest": 1}, "shares_of_the_lowest_empty_state_percent": {"O 2p": 48, "Ni 3d": 42, "Ca 3d": 2, "Si 3p": 1, "the rest": 7}, "other_spins_edge_below_the_valence_band_top_eV": 0.01, "other_spins_edge_above_the_conduction_band_bottom_eV": 1.58, "top_and_bottom_have_opposite_spins": true}, "structure": {"cell": {"a": 16.836, "b": 7.502, "c": 9.923, "beta": 123.09}, "sites": [["Ca", "4e", 0, 0.3373, 0.25], ["Ca", "8f", 0.1982, 0.027, 0.4589], ["Ni", "4a", 0, 0, 0], ["Ni", "4e", 0, 0.7907, 0.25], ["Si", "8f", 0.1259, 0.3263, 0.6513], ["Si", "8f", 0.1735, 0.2966, 0.1527], ["O", "8f", 0.0546, 0.3992, 0.6977], ["O", "8f", 0.0644, 0.0339, 0.7173], ["O", "8f", 0.0833, 0.1924, 0.4993], ["O", "8f", 0.0992, 0.1682, 0.0094], ["O", "8f", 0.1634, 0.5045, 0.0911], ["O", "8f", 0.1803, 0.2907, 0.3196], ["O", "8f", 0.2231, 0.2598, 0.8214]], "relaxed_in": "r²SCAN+U (U = 2.4 eV on Ni)", "starting_structure": "a calculated one from the Materials Project"}, "ground_state": {"method": "r²SCAN+U", "program": "our DFT code", "energy_above_hull_meV_per_atom": 34, "magnetic_order": "ferromagnetic", "kind_of_order_is_decided_in_this_method": false}, "notes_on_the_results": {"notes": ["The remaining notes are on the crystal's structure and ground state.", "The magnetic order is undecided, since the lowest states are too close to rank with confidence.", "The electrons with a U may settle in several states, and this is the lowest that a search found in this cell."]}, "run_times": {"this_property": ["Our DFT code, r²SCAN+U single point with density of states, 2 runs (46 atoms, 5×5×5 k-mesh, 10×10×10 k-mesh for the density of states, spin-polarised): 10 to 12 min each on 16 vCPUs (AMD EPYC).", "Of these, the runs added for the analysis of the shells (methods run: r²SCAN+U) used 3.1 vCPU-hours.", "Of these, the runs added for the analysis of the band edges (methods run: r²SCAN+U) used 2.7 vCPU-hours.", "A calculation may also rest on runs that weren't added for it."]}}